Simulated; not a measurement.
{"formula": "La2Co3IrSi4", "space_group": "P-4m2", "property": "electric field gradients and quadrupole couplings", "method": {"name": "r²SCAN", "program": "dft", "known_error": "These runs use the DFT code's usual PAW data, as the ground state did."}, "notes": ["The gradients are for atoms at rest. Vzz is the tensor's principal value of largest size. A coupling is the size of eQVzz/h, for the isotope's tabulated quadrupole moment Q (Stone, IAEA, INDC(NDS)-0833, 2021). A site's number counts its element's sites in the structure's order.", "Spin–orbit coupling is left out, which can move the gradients at and beside Ir. In our tests it moved some heavy elements' by next to nothing, and Bi's in Bi₂Se₃ by over half.", "The gradients are those of the magnetic state, whose order, uneven filling of the orbitals or slight distortion can give a site a gradient or an asymmetry that the structure's symmetry forbids. Where it makes a site's atoms differ, the largest is given. An NQR line leaves out the hyperfine field of that order, which would split it.", "The remaining notes are on the crystal's structure and ground state.", "r²SCAN puts the magnetic metals Cr, Fe and Co too low in energy beside many of their compounds, so one that has been made can seem unstable, most of all where that element is among its competing phases.", "r²SCAN can give a metal moments that are too large, or that the real one lacks, and can choose the wrong order."], "caution": "Some of these results are doubtful; see the notes after them.", "values": {"sites": {"La": {"Vzz_1e21_V_per_m2": -6.29, "asymmetry": 0.15, "isotope": "139La", "quadrupole_coupling_size_MHz": 31.3, "highest_NQR_line_MHz": 6.7}, "Co1": {"Vzz_1e21_V_per_m2": -3.65, "asymmetry": 0.85, "isotope": "59Co", "quadrupole_coupling_size_MHz": 37.1, "highest_NQR_line_MHz": 7.33}, "Co2": {"Vzz_1e21_V_per_m2": -4.09, "asymmetry": 0.76, "isotope": "59Co", "quadrupole_coupling_size_MHz": 41.6, "highest_NQR_line_MHz": 8.36}, "Co3": {"Vzz_1e21_V_per_m2": -5.49, "asymmetry": 0.23, "isotope": "59Co", "quadrupole_coupling_size_MHz": 55.7, "highest_NQR_line_MHz": 11.9}, "Ir": {"Vzz_1e21_V_per_m2": -4.15, "asymmetry": 0.94, "Vzz_axis": "along c", "isotope": "191Ir", "quadrupole_coupling_size_MHz": 81.8, "highest_NQR_line_MHz": 46.5}, "Si1": {"Vzz_1e21_V_per_m2": 2.31, "asymmetry": 0.59}, "Si2": {"Vzz_1e21_V_per_m2": 3.86, "asymmetry": 0.11}}}, "structure": {"cell": {"a": 4.031, "c": 10.187}, "sites": [["La", "2g", 0, 0.5, 0.2419], ["Co", "1a", 0, 0, 0], ["Co", "1b", 0.5, 0.5, 0], ["Co", "1c", 0.5, 0.5, 0.5], ["Ir", "1d", 0, 0, 0.5], ["Si", "2g", 0, 0.5, 0.6187], ["Si", "2g", 0, 0.5, 0.8926]], "relaxed_in": "r²SCAN", "starting_structure": "a guess, made by putting other elements into another crystal's structure, and relaxing or resizing it with learned potentials"}, "ground_state": {"method": "r²SCAN", "program": "dft", "energy_above_hull_meV_per_atom": 1, "magnetic_order": "antiferromagnetic", "kind_of_order_is_decided_in_this_method": false}, "notes_on_the_results": {"notes": ["By Löwdin's projections in the DFT code, Ir's d orbitals hold 8.07 electrons, and dxy + dx²−y² − (dxz + dyz)/2 − dz² is −0.11, with z along the axis of Vzz. These counts move charge from anions to cations, so they compare only between sites with like neighbours, and to about 0.03 electron. A positive imbalance makes Vzz more positive, but uneven p orbitals, which aren't counted, often outweigh it.", "The gradient at Ir is less sure than the known error says.", "At La, Co1, Co2, Co3, Si1 and Si2, a coarser mesh of k-points may change the gradient by up to a quarter, or by 0.04 × 10²¹ V/m² where it is small.", "Where the asymmetry is near 1, Vzz's sign and axis say little.", "The remaining notes are on the crystal's structure and ground state.", "The magnetic order is undecided, since the lowest states are too close to rank with confidence.", "In its magnetic order, a distortion strains the crystal by up to 0.5%, which is averaged out in the structure that is given."]}, "run_times": {"this_property": ["r²SCAN single point with electric field gradients (20 atoms, 630 k-points, spin-polarised): 2.5 min on 16 vCPUs (Intel Xeon).", "r²SCAN single point with electric field gradients on a coarser k-mesh as a check (20 atoms, 280 k-points, spin-polarised): 90 s on 16 vCPUs (Intel Xeon).", "r²SCAN single point (20 atoms, 288 k-points, spin-polarised): 4.8 min on 16 vCPUs (AMD EPYC).", "Together these used 2.3 vCPU-hours."]}}